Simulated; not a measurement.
{"formula": "NiRh2Cu", "space_group": "I-4m2", "property": "Bader charges", "method": {"name": "r²SCAN, with Bader's analysis of the density", "program": "our DFT code", "known_error": "In our tests on over 100 crystals, our DFT code's and VASP's mean charges of an element differed by 0.01 e in the median, and by about 0.3 e at most, in perchlorates, where our DFT code's match a calculation with all the electrons."}, "notes": ["A Bader charge is not an oxidation state: in a salt it's usually smaller, and in an alloy it also counts how the atoms share the space.", "Our own script averages the atoms' charges, and gives any maximum of the density on a bond between two like atoms of a non-metal or metalloid to those atoms.", "Electrons between the atoms, as in an electride, count as an atom's unless the density has a maximum there."], "caution": "The crystal's structure or ground state is in some doubt; see the notes after the results.", "values": {"mean_charges_e": {"Ni": 0.14, "Rh": -0.16, "Cu": 0.18}, "mean_basin_volumes_Å3": {"Ni": 10.6, "Rh": 14.4, "Cu": 10.3}}, "structure": {"cell": {"a": 3.654, "c": 7.453}, "sites": [["Ni", "2a", 0, 0, 0], ["Rh", "2b", 0, 0, 0.5], ["Rh", "2c", 0, 0.5, 0.25], ["Cu", "2d", 0, 0.5, 0.75]], "relaxed_in": "r²SCAN", "starting_structure": "a calculated one from the Alexandria database"}, "ground_state": {"method": "r²SCAN", "program": "our DFT code", "energy_above_hull_meV_per_atom": 52, "magnetic_order": "antiferromagnetic", "kind_of_order_is_decided_in_this_method": false}, "notes_on_the_results": {"notes": ["The remaining notes are on the crystal's structure and ground state.", "The magnetic order is undecided, since the lowest states are too close to rank with confidence. Only some starts reach its moments, and DFT often gives such a metal moments that the real one lacks, so this one's may not be real."]}, "run_times": {"this_property": ["Our DFT code, r²SCAN single point with Bader charges (8 atoms, 2,400 k-points, spin-polarised): 2.3 min on 16 vCPUs (AMD EPYC)."]}}